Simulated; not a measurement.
{"formula": "LiCu2BP2O8(OH)2", "space_group": "P2_12_12_1", "property": "band gap", "method": {"name": "HSE06, without phonons or spin–orbit coupling", "program": "dft", "known_error": "In our tests on nine magnetic oxides of copper, HSE06's gap was always wider than the measured one, by 1.4 eV on average."}, "notes": ["Excitations within a partly filled d shell can absorb light far below this gap.", "Coordinates of k are in the reciprocal axes of the conventional cell.", "The remaining notes are on the crystal's structure and ground state.", "r²SCAN can choose the wrong magnetic order, or give one to a crystal that really has none."], "caution": "The crystal's structure or ground state is in some doubt; see the notes after the results.", "structure": {"cell": {"a": 5.323, "b": 7.923, "c": 17.457}, "sites": [["Li", "4a", 0.2382, 0.1303, 0.4525], ["Cu", "4a", 0.0347, 0.8234, 0.1573], ["Cu", "4a", 0.0554, 0.163, 0.0181], ["H", "4a", 0.0501, 0.1343, 0.1785], ["H", "4a", 0.1114, 0.1633, 0.7594], ["B", "4a", 0.219, 0.4156, 0.7654], ["P", "4a", 0.0643, 0.4944, 0.908], ["P", "4a", 0.2436, 0.5395, 0.6196], ["O", "4a", 0.0107, 0.5196, 0.5685], ["O", "4a", 0.0246, 0.4327, 0.8239], ["O", "4a", 0.0273, 0.5404, 0.2932], ["O", "4a", 0.0691, 0.6052, 0.1074], ["O", "4a", 0.1306, 0.289, 0.1086], ["O", "4a", 0.1494, 0.5364, 0.7047], ["O", "4a", 0.1913, 0.3508, 0.9528], ["O", "4a", 0.1931, 0.0361, 0.5581], ["O", "4a", 0.2266, 0.2437, 0.7358], ["O", "4a", 0.2367, 0.6499, 0.9076]], "relaxed_in": "r²SCAN", "starting_structure": "a measured one from the Crystallography Open Database"}, "values": {"band_gap_eV": 4.09, "gap_type": "indirect", "valence_top_at": "zone-boundary point k = (0.5, 0, 0.5)", "conduction_bottom_at": "zone-boundary point k = (0, 0.5, 0.5)", "least_direct_gap_eV": 4.15, "least_direct_gap_at": "zone-boundary point k = (0.5, 0, 0.5)", "sizes_of_the_largest_moments_within_atomic_spheres_μB": {"Cu": 0.78}}, "ground_state": {"method": "r²SCAN", "program": "dft", "energy_above_hull_meV_per_atom": 0, "band_gap_eV": 1.63, "magnetic_order": "antiferromagnetic"}, "notes_on_the_results": {"notes": ["The remaining notes are on the crystal's structure and ground state.", "In rougher runs, whose k-points may differ, another magnetic order lies only 1.8 meV per Cu above the one that is given, and has a gap in r²SCAN that is about 0.3 eV narrower."]}, "run_times": {"this_property": ["HSE06 single point with band energies (72 atoms, 12 k-points, bands at 6 k-points, spin-polarised): 2.0 min on 32 vCPUs (AMD EPYC)."]}}